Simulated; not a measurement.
{"material": "amorphous Zr₀.₆Hf₀.₄O₁.₂₂N₀.₅₂ on 4H-SiC", "family": "amorphous insulators on GaN and silicon carbide", "design": {"channel": "4H-SiC", "host": "Zr", "guest": "Hf", "share": 0.4, "nitrogen": 0.3}, "what": "one periodic stack of amorphous Zr₀.₆Hf₀.₄O₁.₂₂N₀.₅₂ and 4H-SiC(0001), with two interfaces", "formula": "Hf14Zr21C120H24N22O49Si120", "method": "Quenched from the melt with the learned potential PET-MAD, and partly relaxed in r²SCAN with the channel's inner planes held. The barriers use this stack's line-up, HSE06 edges for the channel, and dielectric-dependent PBE0 edges for the vibrating glass. The channel is two mirrored halves, whose backs are capped with hydrogen and face each other across a gap.", "check_against_measurements": {"summary": "Barriers for holes were compared with 18 photoemission values from three groups, mostly of simple oxides on GaN. A change of insulator within one group's values was 0.63 eV off, against 1.03 eV for predicting no change, but among the metal oxides alone it was hardly better than predicting no change. Barriers for electrons failed the same check (1.6 eV off, no better than no change), and oxynitrides, the interface's own dipole and the other properties are unchecked.", "properties": {"barrier for holes": {"bar": "missed, with an error in a change of 0.63 eV, where 0.5 was allowed and predicting no change gives 1.03", "least_change_taken_as_resolved": "0.65 eV"}}, "failed": {"barrier for electrons": "an error in a change of 1.63 eV, against a bar of 0.50 and 1.60 for predicting no change"}}, "known_limit": "Against 12 measured cases on GaN and SiC, ten of this method's conduction edges were within about 0.8 eV, as often high as low. MgO's was about 3 eV too low, and that of an oxide of Al and Ti 1.5 eV too high. So a change in the barrier for electrons between insulators was no better than predicting none.", "caveats": ["By our own rule, a cell is partly crystallised if its cations' strongest Bragg peak is over half a perfect crystal's. Glassy ones have 0.15 to 0.4 of it, and some lie between.", "The hybrid's gaps of these glasses can miss those of real films by about 2 eV either way. Silica's is 9.9 eV against a measured 8.9 (Afanas'ev and Stesmans, 2000), and MgO's barriers on GaN are 2.3 eV for holes and 0.1 for electrons, against a measured 1.2 and 2.8 (Supardan and colleagues, 2019)."], "quench_ps": 13.8, "partly_crystallised": false, "strongest_bragg_peak_of_the_cations": 0.321, "barriers_ev": {"electrons": -0.077, "holes": 0.881}, "r2scan_gap_at_one_k_point_ev": 2.378, "largest_force_left_ev_angstrom": 0.065, "structure_from_learned_potential": {"lattice_angstrom": [[9.228, 5.328, 0.0], [-9.228, 5.328, 0.0], [0.0, 0.0, 44.037]], "sites_fractional": [["Si", 0.0033, 0.502, 0.6197], ["Si", 0.1613, 0.8329, 0.623], ["Si", 0.9999, 0.999, 0.6223], ["Si", 0.1651, 0.3318, 0.6219], ["Si", 0.3338, 0.67, 0.6239], ["Si", 0.3363, 0.1681, 0.6216], ["Si", 0.4968, 0.4993, 0.6219], ["Si", 0.6634, 0.8311, 0.6239], ["Si", 0.4996, 0.0003, 0.6209], ["Si", 0.6682, 0.3352, 0.6211], ["Si", 0.8283, 0.6679, 0.6253], ["Si", 0.8316, 0.171, 0.6228], ["C", 0.1687, 0.671, 0.6079], ["C", 0.3305, 0.9986, 0.6087], ["C", 0.1674, 0.1659, 0.6082], ["C", 0.3307, 0.5006, 0.6088], ["C", 0.5004, 0.8339, 0.6083], ["C", 0.5008, 0.3349, 0.6077], ["C", 0.6635, 0.6663, 0.6087], ["C", 0.8315, 1.0, 0.6097], ["C", 0.6648, 0.1673, 0.6073], ["C", 0.8341, 0.5032, 0.6086], ["C", 0.9965, 0.8319, 0.6087], ["C", 0.0006, 0.3332, 0.6073], ["Si", 0.1675, 0.668, 0.565], ["Si", 0.3323, 0.9994, 0.5652], ["Si", 0.1667, 0.1664, 0.5651], ["Si", 0.3327, 0.5005, 0.5654], ["Si", 0.5004, 0.8332, 0.5653], ["Si", 0.5002, 0.3337, 0.5648], ["Si", 0.6664, 0.6669, 0.5656], ["Si", 0.8325, 0.9995, 0.5658], ["Si", 0.6666, 0.1667, 0.5648], ["Si", 0.8332, 0.5011, 0.5653], ["Si", 0.999, 0.8326, 0.5655], ["Si", 0.0001, 0.333, 0.5647], ["C", 0.1667, 0.5, 0.551], ["C", 0.3333, 0.8333, 0.551], ["C", 0.1667, 1.0, 0.551], ["C", 0.3333, 0.3333, 0.551], ["C", 0.5, 0.6667, 0.551], ["C", 0.5, 0.1667, 0.551], ["C", 0.6667, 0.5, 0.551], ["C", 0.8333, 0.8333, 0.551], ["C", 0.6667, 1.0, 0.551], ["C", 0.8333, 0.3333, 0.551], ["C", 0.0, 0.6667, 0.551], ["C", 0.0, 0.1667, 0.551], ["Si", 0.1667, 0.5, 0.5079], ["Si", 0.3333, 0.8333, 0.5079], ["Si", 0.1667, 1.0, 0.5079], ["Si", 0.3333, 0.3333, 0.5079], ["Si", 0.5, 0.6667, 0.5079], ["Si", 0.5, 0.1667, 0.5079], ["Si", 0.6667, 0.5, 0.5079], ["Si", 0.8333, 0.8333, 0.5079], ["Si", 0.6667, 1.0, 0.5079], ["Si", 0.8333, 0.3333, 0.5079], ["Si", 0.0, 0.6667, 0.5079], ["Si", 0.0, 0.1667, 0.5079], ["C", 0.1667, 0.6667, 0.4936], ["C", 0.3333, 0.0, 0.4936], ["C", 0.1667, 0.1667, 0.4936], ["C", 0.3333, 0.5, 0.4936], ["C", 0.5, 0.8333, 0.4936], ["C", 0.5, 0.3333, 0.4936], ["C", 0.6667, 0.6667, 0.4936], ["C", 0.8333, 0.0, 0.4936], ["C", 0.6667, 0.1667, 0.4936], ["C", 0.8333, 0.5, 0.4936], ["C", 0.0, 0.8333, 0.4936], ["C", 0.0, 0.3333, 0.4936], ["Si", 0.1667, 0.6667, 0.4508], ["Si", 0.3333, 0.0, 0.4508], ["Si", 0.1667, 0.1667, 0.4508], ["Si", 0.3333, 0.5, 0.4508], ["Si", 0.5, 0.8333, 0.4508], ["Si", 0.5, 0.3333, 0.4508], ["Si", 0.6667, 0.6667, 0.4508], ["Si", 0.8333, 0.0, 0.4508], ["Si", 0.6667, 0.1667, 0.4508], ["Si", 0.8333, 0.5, 0.4508], ["Si", 0.0, 0.8333, 0.4508], ["Si", 0.0, 0.3333, 0.4508], ["C", 1.0, 0.5, 0.4366], ["C", 0.1667, 0.8333, 0.4366], ["C", 0.0, 0.0, 0.4366], ["C", 0.1667, 0.3333, 0.4366], ["C", 0.3333, 0.6667, 0.4366], ["C", 0.3333, 0.1667, 0.4366], ["C", 0.5, 0.5, 0.4366], ["C", 0.6667, 0.8333, 0.4366], ["C", 0.5, 1.0, 0.4366], ["C", 0.6667, 0.3333, 0.4366], ["C", 0.8333, 0.6667, 0.4366], ["C", 0.8333, 0.1667, 0.4366], ["Si", 1.0, 0.5, 0.3936], ["Si", 0.1667, 0.8333, 0.3936], ["Si", 0.0, 0.0, 0.3936], ["Si", 0.1667, 0.3333, 0.3936], ["Si", 0.3333, 0.6667, 0.3936], ["Si", 0.3333, 0.1667, 0.3936], ["Si", 0.5, 0.5, 0.3936], ["Si", 0.6667, 0.8333, 0.3936], ["Si", 0.5, 1.0, 0.3936], ["Si", 0.6667, 0.3333, 0.3936], ["Si", 0.8333, 0.6667, 0.3936], ["Si", 0.8333, 0.1667, 0.3936], ["C", 0.1667, 0.6667, 0.3793], ["C", 0.3333, 0.0, 0.3793], ["C", 0.1667, 0.1667, 0.3793], ["C", 0.3333, 0.5, 0.3793], ["C", 0.5, 0.8333, 0.3793], ["C", 0.5, 0.3333, 0.3793], ["C", 0.6667, 0.6667, 0.3793], ["C", 0.8333, 0.0, 0.3793], ["C", 0.6667, 0.1667, 0.3793], ["C", 0.8333, 0.5, 0.3793], ["C", 0.0, 0.8333, 0.3793], ["C", 0.0, 0.3333, 0.3793], ["H", 0.1667, 0.6667, 0.355], ["H", 0.3333, 0.0, 0.355], ["H", 0.1667, 0.1667, 0.355], ["H", 0.3333, 0.5, 0.355], ["H", 0.5, 0.8333, 0.355], ["H", 0.5, 0.3333, 0.355], ["H", 0.6667, 0.6667, 0.355], ["H", 0.8333, 0.0, 0.355], ["H", 0.6667, 0.1667, 0.355], ["H", 0.8333, 0.5, 0.355], ["H", 0.0, 0.8333, 0.355], ["H", 0.0, 0.3333, 0.355], ["Si", 0.0022, 0.5041, 0.0004], ["Si", 0.1655, 0.8327, 0.0], ["Si", 0.997, 0.0009, 0.0004], ["Si", 0.164, 0.335, 0.0006], ["Si", 0.3344, 0.668, 0.0001], ["Si", 0.3306, 0.1675, 0.9984], ["Si", 0.5015, 0.5063, 0.9987], ["Si", 0.6692, 0.8404, 0.0003], ["Si", 0.4997, 0.0021, 0.9993], ["Si", 0.6651, 0.3372, 0.9996], ["Si", 0.8321, 0.6683, 0.9998], ["Si", 0.8331, 0.1716, 0.9997], ["C", 0.1674, 0.6688, 0.0145], ["C", 0.3315, 0.0009, 0.0132], ["C", 0.1648, 0.167, 0.0138], ["C", 0.3333, 0.5009, 0.0143], ["C", 0.5001, 0.8364, 0.0143], ["C", 0.4985, 0.3361, 0.0133], ["C", 0.6677, 0.6705, 0.0139], ["C", 0.8348, 0.0062, 0.0146], ["C", 0.6661, 0.1703, 0.0135], ["C", 0.833, 0.5021, 0.0136], ["C", 0.9993, 0.8343, 0.0138], ["C", 0.9985, 0.3363, 0.0143], ["Si", 0.167, 0.6671, 0.0573], ["Si", 0.333, 0.0001, 0.0567], ["Si", 0.1666, 0.1667, 0.057], ["Si", 0.3337, 0.5001, 0.0571], ["Si", 0.4999, 0.8339, 0.0571], ["Si", 0.4995, 0.3338, 0.0567], ["Si", 0.6666, 0.667, 0.057], ["Si", 0.8337, 0.0014, 0.0573], ["Si", 0.6665, 0.1672, 0.0569], ["Si", 0.833, 0.5002, 0.057], ["Si", 0.9999, 0.8335, 0.0571], ["Si", 0.9997, 0.3338, 0.0573], ["C", 0.1667, 0.5, 0.0713], ["C", 0.3333, 0.8333, 0.0713], ["C", 0.1667, 1.0, 0.0713], ["C", 0.3333, 0.3333, 0.0713], ["C", 0.5, 0.6667, 0.0713], ["C", 0.5, 0.1667, 0.0713], ["C", 0.6667, 0.5, 0.0713], ["C", 0.8333, 0.8333, 0.0713], ["C", 0.6667, 1.0, 0.0713], ["C", 0.8333, 0.3333, 0.0713], ["C", 0.0, 0.6667, 0.0713], ["C", 0.0, 0.1667, 0.0713], ["Si", 0.1667, 0.5, 0.1144], ["Si", 0.3333, 0.8333, 0.1144], ["Si", 0.1667, 1.0, 0.1144], ["Si", 0.3333, 0.3333, 0.1144], ["Si", 0.5, 0.6667, 0.1144], ["Si", 0.5, 0.1667, 0.1144], ["Si", 0.6667, 0.5, 0.1144], ["Si", 0.8333, 0.8333, 0.1144], ["Si", 0.6667, 1.0, 0.1144], ["Si", 0.8333, 0.3333, 0.1144], ["Si", 0.0, 0.6667, 0.1144], ["Si", 0.0, 0.1667, 0.1144], ["C", 0.1667, 0.6667, 0.1287], ["C", 0.3333, 0.0, 0.1287], ["C", 0.1667, 0.1667, 0.1287], ["C", 0.3333, 0.5, 0.1287], ["C", 0.5, 0.8333, 0.1287], ["C", 0.5, 0.3333, 0.1287], ["C", 0.6667, 0.6667, 0.1287], ["C", 0.8333, 0.0, 0.1287], ["C", 0.6667, 0.1667, 0.1287], ["C", 0.8333, 0.5, 0.1287], ["C", 0.0, 0.8333, 0.1287], ["C", 0.0, 0.3333, 0.1287], ["Si", 0.1667, 0.6667, 0.1715], ["Si", 0.3333, 0.0, 0.1715], ["Si", 0.1667, 0.1667, 0.1715], ["Si", 0.3333, 0.5, 0.1715], ["Si", 0.5, 0.8333, 0.1715], ["Si", 0.5, 0.3333, 0.1715], ["Si", 0.6667, 0.6667, 0.1715], ["Si", 0.8333, 0.0, 0.1715], ["Si", 0.6667, 0.1667, 0.1715], ["Si", 0.8333, 0.5, 0.1715], ["Si", 0.0, 0.8333, 0.1715], ["Si", 0.0, 0.3333, 0.1715], ["C", 1.0, 0.5, 0.1857], ["C", 0.1667, 0.8333, 0.1857], ["C", 0.0, 0.0, 0.1857], ["C", 0.1667, 0.3333, 0.1857], ["C", 0.3333, 0.6667, 0.1857], ["C", 0.3333, 0.1667, 0.1857], ["C", 0.5, 0.5, 0.1857], ["C", 0.6667, 0.8333, 0.1857], ["C", 0.5, 1.0, 0.1857], ["C", 0.6667, 0.3333, 0.1857], ["C", 0.8333, 0.6667, 0.1857], ["C", 0.8333, 0.1667, 0.1857], ["Si", 1.0, 0.5, 0.2287], ["Si", 0.1667, 0.8333, 0.2287], ["Si", 0.0, 0.0, 0.2287], ["Si", 0.1667, 0.3333, 0.2287], ["Si", 0.3333, 0.6667, 0.2287], ["Si", 0.3333, 0.1667, 0.2287], ["Si", 0.5, 0.5, 0.2287], ["Si", 0.6667, 0.8333, 0.2287], ["Si", 0.5, 1.0, 0.2287], ["Si", 0.6667, 0.3333, 0.2287], ["Si", 0.8333, 0.6667, 0.2287], ["Si", 0.8333, 0.1667, 0.2287], ["C", 0.1667, 0.6667, 0.243], ["C", 0.3333, 0.0, 0.243], ["C", 0.1667, 0.1667, 0.243], ["C", 0.3333, 0.5, 0.243], ["C", 0.5, 0.8333, 0.243], ["C", 0.5, 0.3333, 0.243], ["C", 0.6667, 0.6667, 0.243], ["C", 0.8333, 0.0, 0.243], ["C", 0.6667, 0.1667, 0.243], ["C", 0.8333, 0.5, 0.243], ["C", 0.0, 0.8333, 0.243], ["C", 0.0, 0.3333, 0.243], ["H", 0.1667, 0.6667, 0.2673], ["H", 0.3333, 0.0, 0.2673], ["H", 0.1667, 0.1667, 0.2673], ["H", 0.3333, 0.5, 0.2673], ["H", 0.5, 0.8333, 0.2673], ["H", 0.5, 0.3333, 0.2673], ["H", 0.6667, 0.6667, 0.2673], ["H", 0.8333, 0.0, 0.2673], ["H", 0.6667, 0.1667, 0.2673], ["H", 0.8333, 0.5, 0.2673], ["H", 0.0, 0.8333, 0.2673], ["H", 0.0, 0.3333, 0.2673], ["N", 0.3037, 0.9972, 0.8333], ["O", 0.1512, 0.8169, 0.9616], ["N", 0.3354, 0.667, 0.9615], ["O", 0.4845, 0.3547, 0.8314], ["Hf", 0.1656, 0.6777, 0.686], ["Hf", 0.4675, 0.9881, 0.8067], ["O", 0.9834, 0.9871, 0.9625], ["Hf", 0.4972, 0.3206, 0.7525], ["O", 0.5065, 0.5711, 0.9008], ["O", 0.2926, 0.2535, 0.7697], ["N", 0.0617, 0.5167, 0.9025], ["Zr", 0.6354, 0.6383, 0.6926], ["O", 0.1293, 0.7996, 0.9022], ["O", 0.1512, 0.2311, 0.7163], ["N", 0.6828, 0.8649, 0.8999], ["N", 0.8376, 0.194, 0.661], ["O", 0.984, 0.9868, 0.905], ["O", 0.9383, 0.651, 0.7878], ["Zr", 0.9702, 0.1506, 0.6864], ["O", 0.6727, 0.3344, 0.6589], ["Zr", 0.3188, 0.9609, 0.742], ["Zr", 0.8458, 0.5434, 0.7475], ["O", 0.8972, 0.0298, 0.8454], ["O", 0.5446, 0.7357, 0.7211], ["Zr", 0.7419, 0.1701, 0.7487], ["O", 0.6649, 0.7151, 0.8444], ["Zr", 0.7805, 0.969, 0.8025], ["N", 0.7734, 0.412, 0.9054], ["O", 0.9406, 0.7669, 0.8431], ["O", 0.6505, 0.4897, 0.7761], ["Hf", 0.0364, 0.2226, 0.8666], ["O", 0.8987, 0.2551, 0.7172], ["O", 0.1436, 0.8274, 0.6616], ["Hf", 0.8394, 0.847, 0.8728], ["O", 0.836, 0.6666, 0.9616], ["N", 0.8146, 0.6756, 0.6639], ["N", 0.3141, 0.7795, 0.7199], ["N", 0.2893, 0.8302, 0.7813], ["O", 0.4817, 0.3321, 0.9093], ["Zr", 0.827, 0.0124, 0.9321], ["Zr", 0.9979, 0.8355, 0.9334], ["Zr", 0.5354, 0.1714, 0.6901], ["N", 0.8853, 0.0995, 0.7689], ["N", 0.987, 0.5702, 0.714], ["Zr", 0.3184, 0.3405, 0.9381], ["O", 0.6461, 0.8169, 0.6622], ["O", 0.8049, 0.4798, 0.8402], ["N", 0.4731, 0.1397, 0.7764], ["O", 0.1088, 0.0042, 0.7937], ["O", 0.2069, 0.2237, 0.8441], ["O", 0.1581, 0.3298, 0.9636], ["Hf", 0.4035, 0.7299, 0.7581], ["O", 0.6915, 0.1161, 0.8178], ["O", 0.3801, 0.171, 0.7162], ["Zr", 0.5068, 0.7323, 0.869], ["O", 0.0062, 0.0012, 0.66], ["O", 0.0115, 0.5115, 0.9627], ["Zr", 0.9702, 0.8368, 0.6955], ["N", 0.5081, 0.5195, 0.959], ["Zr", 0.325, 0.3126, 0.689], ["Hf", 0.8274, 0.3269, 0.8191], ["O", 0.5017, 0.0172, 0.9622], ["Hf", 0.6778, 0.5137, 0.9271], ["Zr", 0.3943, 0.3915, 0.8679], ["Hf", 0.9036, 0.3611, 0.9275], ["Zr", 0.111, 0.8229, 0.809], ["O", 0.9054, 0.9747, 0.7137], ["O", 0.8974, 0.1946, 0.9024], ["Hf", 0.5148, 0.7102, 0.9367], ["O", 0.5018, 0.0056, 0.6585], ["N", 0.6874, 0.3374, 0.7224], ["Hf", 0.31, 0.178, 0.8118], ["O", 0.2121, 0.3093, 0.8977], ["O", 0.8367, 0.1797, 0.9617], ["O", 0.3708, 0.7524, 0.903], ["O", 0.1636, 0.3133, 0.6598], ["O", 0.4578, 0.8636, 0.8452], ["N", 0.3317, 0.1718, 0.9588], ["N", 0.5616, 0.0361, 0.7192], ["Zr", 0.8562, 0.3827, 0.6886], ["O", 0.8364, 0.3611, 0.7751], ["Zr", 0.7485, 0.6214, 0.8131], ["Zr", 0.2038, 0.5468, 0.8236], ["O", 0.2856, 0.5571, 0.7817], ["Hf", 0.4992, 0.8498, 0.6903], ["Zr", 0.0656, 0.0762, 0.7519], ["N", 0.6796, 0.8561, 0.962], ["Zr", 0.3101, 0.8881, 0.872], ["O", 0.0171, 0.5069, 0.6569], ["O", 0.4319, 0.0539, 0.8968], ["O", 0.1421, 0.6887, 0.8429], ["O", 0.5697, 0.886, 0.783], ["O", 0.4818, 0.4518, 0.717], ["O", 0.789, 0.796, 0.7903], ["Hf", 0.1903, 0.6727, 0.9326], ["O", 0.4849, 0.4882, 0.6597], ["N", 0.0153, 0.3565, 0.8357], ["N", 0.8407, 0.6903, 0.9025], ["N", 0.3493, 0.5411, 0.8495], ["Hf", 0.9393, 0.5887, 0.8779], ["N", 0.3358, 0.684, 0.6625], ["O", 0.356, 0.1791, 0.6594], ["Zr", 0.4937, 0.1639, 0.9347], ["N", 0.1173, 0.924, 0.7317], ["O", 0.6652, 0.3432, 0.9614], ["O", 0.7948, 0.6814, 0.7234]]}, "structure_after_r2scan": {"lattice_angstrom": [[9.228, 5.328, 0.0], [-9.228, 5.328, 0.0], [0.0, 0.0, 44.037]], "sites_fractional": [["Si", 0.0034, 0.5011, 0.6198], ["Si", 0.1612, 0.8319, 0.623], ["Si", 0.0005, 0.9985, 0.622], ["Si", 0.1658, 0.3311, 0.6221], ["Si", 0.3334, 0.6686, 0.624], ["Si", 0.3367, 0.1672, 0.6216], ["Si", 0.4971, 0.4982, 0.622], ["Si", 0.6637, 0.8298, 0.6237], ["Si", 0.4999, 0.9993, 0.621], ["Si", 0.6688, 0.3341, 0.6213], ["Si", 0.8288, 0.6672, 0.6253], ["Si", 0.8324, 0.1698, 0.6229], ["C", 0.1683, 0.6699, 0.6078], ["C", 0.3308, 0.9977, 0.6087], ["C", 0.1681, 0.1657, 0.6082], ["C", 0.3312, 0.4997, 0.6088], ["C", 0.5006, 0.8331, 0.6083], ["C", 0.5015, 0.3342, 0.6078], ["C", 0.6636, 0.6651, 0.6086], ["C", 0.8319, 0.999, 0.6096], ["C", 0.6653, 0.1665, 0.6074], ["C", 0.8344, 0.5022, 0.6086], ["C", 0.9969, 0.8315, 0.6085], ["C", 0.0013, 0.3327, 0.6074], ["Si", 0.1674, 0.6678, 0.5651], ["Si", 0.3323, 0.9991, 0.5653], ["Si", 0.1669, 0.1664, 0.5651], ["Si", 0.3327, 0.5002, 0.5655], ["Si", 0.5003, 0.8329, 0.5654], ["Si", 0.5004, 0.3336, 0.565], ["Si", 0.6663, 0.6665, 0.5656], ["Si", 0.8325, 0.9994, 0.5658], ["Si", 0.6667, 0.1665, 0.5649], ["Si", 0.8333, 0.5009, 0.5654], ["Si", 0.999, 0.8323, 0.5655], ["Si", 0.0004, 0.3329, 0.5649], ["C", 0.1667, 0.5, 0.551], ["C", 0.3333, 0.8333, 0.551], ["C", 0.1667, 1.0, 0.551], ["C", 0.3333, 0.3333, 0.551], ["C", 0.5, 0.6667, 0.551], ["C", 0.5, 0.1667, 0.551], ["C", 0.6667, 0.5, 0.551], ["C", 0.8333, 0.8333, 0.551], ["C", 0.6667, 1.0, 0.551], ["C", 0.8333, 0.3333, 0.551], ["C", 0.0, 0.6667, 0.551], ["C", 0.0, 0.1667, 0.551], ["Si", 0.1667, 0.5, 0.5079], ["Si", 0.3333, 0.8333, 0.5079], ["Si", 0.1667, 1.0, 0.5079], ["Si", 0.3333, 0.3333, 0.5079], ["Si", 0.5, 0.6667, 0.5079], ["Si", 0.5, 0.1667, 0.5079], ["Si", 0.6667, 0.5, 0.5079], ["Si", 0.8333, 0.8333, 0.5079], ["Si", 0.6667, 1.0, 0.5079], ["Si", 0.8333, 0.3333, 0.5079], ["Si", 0.0, 0.6667, 0.5079], ["Si", 0.0, 0.1667, 0.5079], ["C", 0.1667, 0.6667, 0.4936], ["C", 0.3333, 0.0, 0.4936], ["C", 0.1667, 0.1667, 0.4936], ["C", 0.3333, 0.5, 0.4936], ["C", 0.5, 0.8333, 0.4936], ["C", 0.5, 0.3333, 0.4936], ["C", 0.6667, 0.6667, 0.4936], ["C", 0.8333, 0.0, 0.4936], ["C", 0.6667, 0.1667, 0.4936], ["C", 0.8333, 0.5, 0.4936], ["C", 0.0, 0.8333, 0.4936], ["C", 0.0, 0.3333, 0.4936], ["Si", 0.1667, 0.6667, 0.4508], ["Si", 0.3333, 0.0, 0.4508], ["Si", 0.1667, 0.1667, 0.4508], ["Si", 0.3333, 0.5, 0.4508], ["Si", 0.5, 0.8333, 0.4508], ["Si", 0.5, 0.3333, 0.4508], ["Si", 0.6667, 0.6667, 0.4508], ["Si", 0.8333, 0.0, 0.4508], ["Si", 0.6667, 0.1667, 0.4508], ["Si", 0.8333, 0.5, 0.4508], ["Si", 0.0, 0.8333, 0.4508], ["Si", 0.0, 0.3333, 0.4508], ["C", 1.0, 0.5, 0.4366], ["C", 0.1667, 0.8333, 0.4366], ["C", 0.0, 0.0, 0.4366], ["C", 0.1667, 0.3333, 0.4366], ["C", 0.3333, 0.6667, 0.4366], ["C", 0.3333, 0.1667, 0.4366], ["C", 0.5, 0.5, 0.4366], ["C", 0.6667, 0.8333, 0.4366], ["C", 0.5, 1.0, 0.4366], ["C", 0.6667, 0.3333, 0.4366], ["C", 0.8333, 0.6667, 0.4366], ["C", 0.8333, 0.1667, 0.4366], ["Si", 1.0, 0.5, 0.3936], ["Si", 0.1667, 0.8333, 0.3936], ["Si", 0.0, 0.0, 0.3936], ["Si", 0.1667, 0.3333, 0.3936], ["Si", 0.3333, 0.6667, 0.3936], ["Si", 0.3333, 0.1667, 0.3936], ["Si", 0.5, 0.5, 0.3936], ["Si", 0.6667, 0.8333, 0.3936], ["Si", 0.5, 1.0, 0.3936], ["Si", 0.6667, 0.3333, 0.3936], ["Si", 0.8333, 0.6667, 0.3936], ["Si", 0.8333, 0.1667, 0.3936], ["C", 0.1667, 0.6667, 0.3793], ["C", 0.3333, 0.0, 0.3793], ["C", 0.1667, 0.1667, 0.3793], ["C", 0.3333, 0.5, 0.3793], ["C", 0.5, 0.8333, 0.3793], ["C", 0.5, 0.3333, 0.3793], ["C", 0.6667, 0.6667, 0.3793], ["C", 0.8333, 0.0, 0.3793], ["C", 0.6667, 0.1667, 0.3793], ["C", 0.8333, 0.5, 0.3793], ["C", 0.0, 0.8333, 0.3793], ["C", 0.0, 0.3333, 0.3793], ["H", 0.1667, 0.6667, 0.355], ["H", 0.3333, 0.0, 0.355], ["H", 0.1667, 0.1667, 0.355], ["H", 0.3333, 0.5, 0.355], ["H", 0.5, 0.8333, 0.355], ["H", 0.5, 0.3333, 0.355], ["H", 0.6667, 0.6667, 0.355], ["H", 0.8333, 0.0, 0.355], ["H", 0.6667, 0.1667, 0.355], ["H", 0.8333, 0.5, 0.355], ["H", 0.0, 0.8333, 0.355], ["H", 0.0, 0.3333, 0.355], ["Si", 0.0027, 0.501, 0.0003], ["Si", 0.166, 0.8297, 0.0001], ["Si", 0.9975, 0.998, 0.0004], ["Si", 0.1649, 0.3324, 0.0008], ["Si", 0.335, 0.6653, 0.0002], ["Si", 0.3316, 0.1646, 0.9988], ["Si", 0.5018, 0.5029, 0.9988], ["Si", 0.669, 0.8376, 0.0003], ["Si", 0.5002, 0.9996, 0.9997], ["Si", 0.6657, 0.3341, 0.9997], ["Si", 0.8323, 0.6654, 0.9999], ["Si", 0.8336, 0.1683, 0.9997], ["C", 0.1677, 0.6662, 0.0145], ["C", 0.3319, 0.9981, 0.0135], ["C", 0.1653, 0.1644, 0.0138], ["C", 0.3337, 0.4984, 0.0144], ["C", 0.5005, 0.8343, 0.0145], ["C", 0.4993, 0.3335, 0.0135], ["C", 0.6681, 0.6683, 0.014], ["C", 0.8351, 0.0034, 0.0146], ["C", 0.6669, 0.1678, 0.0137], ["C", 0.8338, 0.4997, 0.0136], ["C", 0.9998, 0.8318, 0.0138], ["C", 0.9992, 0.3337, 0.0143], ["Si", 0.167, 0.6666, 0.0572], ["Si", 0.3329, 0.9996, 0.0568], ["Si", 0.1666, 0.1661, 0.0569], ["Si", 0.3337, 0.4997, 0.057], ["Si", 0.5, 0.8335, 0.057], ["Si", 0.4996, 0.3334, 0.0566], ["Si", 0.6666, 0.6666, 0.0569], ["Si", 0.8337, 0.0009, 0.0572], ["Si", 0.6667, 0.1668, 0.0569], ["Si", 0.8331, 0.4997, 0.0569], ["Si", 0.9998, 0.833, 0.057], ["Si", 0.9997, 0.3333, 0.0572], ["C", 0.1667, 0.5, 0.0713], ["C", 0.3333, 0.8333, 0.0713], ["C", 0.1667, 1.0, 0.0713], ["C", 0.3333, 0.3333, 0.0713], ["C", 0.5, 0.6667, 0.0713], ["C", 0.5, 0.1667, 0.0713], ["C", 0.6667, 0.5, 0.0713], ["C", 0.8333, 0.8333, 0.0713], ["C", 0.6667, 1.0, 0.0713], ["C", 0.8333, 0.3333, 0.0713], ["C", 0.0, 0.6667, 0.0713], ["C", 0.0, 0.1667, 0.0713], ["Si", 0.1667, 0.5, 0.1144], ["Si", 0.3333, 0.8333, 0.1144], ["Si", 0.1667, 1.0, 0.1144], ["Si", 0.3333, 0.3333, 0.1144], ["Si", 0.5, 0.6667, 0.1144], ["Si", 0.5, 0.1667, 0.1144], ["Si", 0.6667, 0.5, 0.1144], ["Si", 0.8333, 0.8333, 0.1144], ["Si", 0.6667, 1.0, 0.1144], ["Si", 0.8333, 0.3333, 0.1144], ["Si", 0.0, 0.6667, 0.1144], ["Si", 0.0, 0.1667, 0.1144], ["C", 0.1667, 0.6667, 0.1287], ["C", 0.3333, 0.0, 0.1287], ["C", 0.1667, 0.1667, 0.1287], ["C", 0.3333, 0.5, 0.1287], ["C", 0.5, 0.8333, 0.1287], ["C", 0.5, 0.3333, 0.1287], ["C", 0.6667, 0.6667, 0.1287], ["C", 0.8333, 0.0, 0.1287], ["C", 0.6667, 0.1667, 0.1287], ["C", 0.8333, 0.5, 0.1287], ["C", 0.0, 0.8333, 0.1287], ["C", 0.0, 0.3333, 0.1287], ["Si", 0.1667, 0.6667, 0.1715], ["Si", 0.3333, 0.0, 0.1715], ["Si", 0.1667, 0.1667, 0.1715], ["Si", 0.3333, 0.5, 0.1715], ["Si", 0.5, 0.8333, 0.1715], ["Si", 0.5, 0.3333, 0.1715], ["Si", 0.6667, 0.6667, 0.1715], ["Si", 0.8333, 0.0, 0.1715], ["Si", 0.6667, 0.1667, 0.1715], ["Si", 0.8333, 0.5, 0.1715], ["Si", 0.0, 0.8333, 0.1715], ["Si", 0.0, 0.3333, 0.1715], ["C", 1.0, 0.5, 0.1857], ["C", 0.1667, 0.8333, 0.1857], ["C", 0.0, 0.0, 0.1857], ["C", 0.1667, 0.3333, 0.1857], ["C", 0.3333, 0.6667, 0.1857], ["C", 0.3333, 0.1667, 0.1857], ["C", 0.5, 0.5, 0.1857], ["C", 0.6667, 0.8333, 0.1857], ["C", 0.5, 1.0, 0.1857], ["C", 0.6667, 0.3333, 0.1857], ["C", 0.8333, 0.6667, 0.1857], ["C", 0.8333, 0.1667, 0.1857], ["Si", 1.0, 0.5, 0.2287], ["Si", 0.1667, 0.8333, 0.2287], ["Si", 0.0, 0.0, 0.2287], ["Si", 0.1667, 0.3333, 0.2287], ["Si", 0.3333, 0.6667, 0.2287], ["Si", 0.3333, 0.1667, 0.2287], ["Si", 0.5, 0.5, 0.2287], ["Si", 0.6667, 0.8333, 0.2287], ["Si", 0.5, 1.0, 0.2287], ["Si", 0.6667, 0.3333, 0.2287], ["Si", 0.8333, 0.6667, 0.2287], ["Si", 0.8333, 0.1667, 0.2287], ["C", 0.1667, 0.6667, 0.243], ["C", 0.3333, 0.0, 0.243], ["C", 0.1667, 0.1667, 0.243], ["C", 0.3333, 0.5, 0.243], ["C", 0.5, 0.8333, 0.243], ["C", 0.5, 0.3333, 0.243], ["C", 0.6667, 0.6667, 0.243], ["C", 0.8333, 0.0, 0.243], ["C", 0.6667, 0.1667, 0.243], ["C", 0.8333, 0.5, 0.243], ["C", 0.0, 0.8333, 0.243], ["C", 0.0, 0.3333, 0.243], ["H", 0.1667, 0.6667, 0.2673], ["H", 0.3333, 0.0, 0.2673], ["H", 0.1667, 0.1667, 0.2673], ["H", 0.3333, 0.5, 0.2673], ["H", 0.5, 0.8333, 0.2673], ["H", 0.5, 0.3333, 0.2673], ["H", 0.6667, 0.6667, 0.2673], ["H", 0.8333, 0.0, 0.2673], ["H", 0.6667, 0.1667, 0.2673], ["H", 0.8333, 0.5, 0.2673], ["H", 0.0, 0.8333, 0.2673], ["H", 0.0, 0.3333, 0.2673], ["N", 0.3092, 0.9892, 0.8332], ["O", 0.1521, 0.8111, 0.962], ["N", 0.339, 0.6638, 0.9616], ["O", 0.4867, 0.3461, 0.8314], ["Hf", 0.1669, 0.6765, 0.6862], ["Hf", 0.4717, 0.981, 0.8068], ["O", 0.9833, 0.9811, 0.9626], ["Hf", 0.5023, 0.3149, 0.7526], ["O", 0.5094, 0.5634, 0.9009], ["O", 0.2966, 0.2455, 0.7697], ["N", 0.0645, 0.5084, 0.9027], ["Zr", 0.6372, 0.6333, 0.6928], ["O", 0.1339, 0.7919, 0.9026], ["O", 0.1548, 0.2274, 0.7163], ["N", 0.6864, 0.8566, 0.8997], ["N", 0.8394, 0.1903, 0.6612], ["O", 0.9853, 0.9776, 0.9051], ["O", 0.9445, 0.645, 0.7879], ["Zr", 0.9736, 0.1485, 0.6865], ["O", 0.6743, 0.3322, 0.6591], ["Zr", 0.3193, 0.9547, 0.7422], ["Zr", 0.8524, 0.5422, 0.7476], ["O", 0.9012, 0.0226, 0.8455], ["O", 0.5452, 0.7298, 0.7205], ["Zr", 0.7467, 0.1667, 0.7482], ["O", 0.6673, 0.7016, 0.8452], ["Zr", 0.7842, 0.9625, 0.8026], ["N", 0.7748, 0.4042, 0.9055], ["O", 0.9447, 0.7579, 0.8433], ["O", 0.6559, 0.4834, 0.776], ["Hf", 0.0402, 0.2161, 0.8665], ["O", 0.9044, 0.2527, 0.7173], ["O", 0.1431, 0.8251, 0.6616], ["Hf", 0.8441, 0.8395, 0.8727], ["O", 0.8357, 0.662, 0.9618], ["N", 0.8165, 0.6748, 0.6639], ["N", 0.3185, 0.7793, 0.7197], ["N", 0.2932, 0.8218, 0.7813], ["O", 0.4837, 0.3249, 0.9096], ["Zr", 0.8291, 0.0056, 0.9321], ["Zr", 0.0002, 0.8285, 0.9336], ["Zr", 0.5384, 0.1677, 0.69], ["N", 0.8923, 0.0952, 0.7693], ["N", 0.9908, 0.5601, 0.7145], ["Zr", 0.3197, 0.334, 0.9382], ["O", 0.647, 0.814, 0.6619], ["O", 0.8089, 0.4702, 0.84], ["N", 0.4806, 0.1346, 0.7765], ["O", 0.1136, 0.9963, 0.7936], ["O", 0.21, 0.2107, 0.8449], ["O", 0.1615, 0.3262, 0.9637], ["Hf", 0.4069, 0.7248, 0.758], ["O", 0.6957, 0.1082, 0.8184], ["O", 0.3839, 0.1665, 0.7163], ["Zr", 0.5113, 0.7236, 0.869], ["O", 0.0083, 0.0014, 0.6597], ["O", 0.0132, 0.5063, 0.9626], ["Zr", 0.9721, 0.8372, 0.6948], ["N", 0.5077, 0.5133, 0.9591], ["Zr", 0.3278, 0.3099, 0.6889], ["Hf", 0.8322, 0.3184, 0.8186], ["O", 0.5026, 0.014, 0.9627], ["Hf", 0.6818, 0.5091, 0.9272], ["Zr", 0.3962, 0.3808, 0.8682], ["Hf", 0.9057, 0.3532, 0.9275], ["Zr", 0.1145, 0.8156, 0.8096], ["O", 0.9077, 0.9719, 0.7137], ["O", 0.8998, 0.1866, 0.9022], ["Hf", 0.5158, 0.7032, 0.9368], ["O", 0.502, 0.0024, 0.6586], ["N", 0.6916, 0.3323, 0.7226], ["Hf", 0.3132, 0.1693, 0.8119], ["O", 0.2141, 0.2992, 0.8977], ["O", 0.8381, 0.1736, 0.9617], ["O", 0.3724, 0.7416, 0.9028], ["O", 0.1653, 0.3127, 0.66], ["O", 0.4607, 0.8527, 0.845], ["N", 0.334, 0.1676, 0.9592], ["N", 0.5673, 0.0332, 0.7187], ["Zr", 0.8592, 0.3786, 0.6884], ["O", 0.8427, 0.3563, 0.775], ["Zr", 0.752, 0.6123, 0.8136], ["Zr", 0.2089, 0.541, 0.8234], ["O", 0.2965, 0.5523, 0.7819], ["Hf", 0.5027, 0.847, 0.6901], ["Zr", 0.071, 0.0738, 0.7523], ["N", 0.6784, 0.8511, 0.9618], ["Zr", 0.3145, 0.8784, 0.8724], ["O", 0.0177, 0.5071, 0.6569], ["O", 0.4338, 0.0434, 0.8974], ["O", 0.1453, 0.6809, 0.8434], ["O", 0.5749, 0.8802, 0.7823], ["O", 0.486, 0.4463, 0.717], ["O", 0.7933, 0.7887, 0.7914], ["Hf", 0.1923, 0.6659, 0.9327], ["O", 0.4858, 0.4866, 0.6597], ["N", 0.0209, 0.3497, 0.8352], ["N", 0.8458, 0.6825, 0.9025], ["N", 0.3496, 0.5308, 0.8501], ["Hf", 0.9426, 0.5801, 0.8778], ["N", 0.335, 0.6827, 0.6625], ["O", 0.3561, 0.1767, 0.6593], ["Zr", 0.4961, 0.1588, 0.9349], ["N", 0.1198, 0.9186, 0.7309], ["O", 0.6656, 0.3383, 0.9615], ["O", 0.799, 0.6768, 0.7231]]}, "definitions": "The barrier for holes is the channel's valence edge less the insulator's, and that for electrons is the insulator's conduction edge less the channel's. By our own rule, the glass's valence edge passes over one filled level for every 20 anions, which in oxides usually puts it 0.2 to 0.7 eV under the highest, and with nitrogen can put it further. Its conduction edge passes over up to as many empty levels that are spread over fewer than ten atoms.", "run_times": ["r²SCAN and HSE06 on the channel's crystal (8 atoms): 8 s on 16 vCPUs (Intel Xeon).", "melt, quench and vibrations of the glass with PET-MAD, 6 runs (104 atoms): 1,977 to 2,547 s each on 4 vCPUs (AMD EPYC).", "r²SCAN relaxation of the glass in the DFT code, 6 runs (104 atoms): 116 to 1,051 s each on 16 vCPUs (AMD EPYC, Intel Xeon).", "levels of the glass in the DFT code, once with HSE06 and twice with dielectric-dependent PBE0, 6 runs (104 atoms): 361 to 613 s each on 16 vCPUs (AMD EPYC, Intel Xeon).", "melt and quench of the insulator on the channel with PET-MAD, 10 runs (274 atoms): 1,309 to 3,996 s each on 16 vCPUs (AMD EPYC).", "r²SCAN relaxation of the stack in the DFT code, 10 runs (370 atoms): 213 to 628 s each on 16 vCPUs (AMD EPYC, Intel Xeon)."]}